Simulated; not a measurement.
{"formula": "Au8ZnAl2", "space_group": "C2/m", "property": "relaxed structure and formation energy", "method": {"name": "r²SCAN", "program": "dft", "known_error": "On alloys and other crystals with few anions or none in our tests, it missed measured formation enthalpies by 0.05 eV per atom and volumes by 1.5% on average. Its competing phases and elements may have used any of our builds. Put on one zero, their energies agreed within 0.13 meV per atom in nine of ten, but about one magnetic run in fifty ended in another state."}, "notes": ["DFT took every step of the relaxation. No distortion of lower symmetry was looked for, except any that an order of spins or orbitals brings, so the crystal may be unstable against one.", "The values with spin–orbit coupling rest on a further run, with no atom moved. All the others leave it out.", "The hull is built from a list of measured and predicted phases of these elements, in the same method. Most of those were relaxed by a learned potential and then loosely by DFT, which in a few left the potential's cell as it was.", "In our tests the cohesive energies of 22 transition metals missed by 0.4 eV per atom on average, and a compound carries its elements' errors in proportion.", "The states at the Fermi level are averaged over about 0.1 eV.", "A label such as Au1 counts that element's sites, in the structure's order.", "The formation energy is relative to fcc Au, hcp Zn and fcc Al."], "caution": "Some of these results are doubtful; see the notes after them.", "values": {"formation_energy_eV_per_atom": -0.194, "energy_above_hull_meV_per_atom": 42, "cohesive_energy_eV_per_atom": 3.47, "band_gap_eV": 0.0, "states_at_fermi_level_per_eV_per_atom": 0.19, "unenhanced_sommerfeld_coefficient_mJ_per_K2_per_mol_of_atoms": 0.46, "density_g_per_cm3": 14.73, "volume_Å3_per_atom": 17.37, "magnetic_order": "none", "formation_energy_with_spin_orbit_eV_per_atom": -0.201, "band_gap_with_spin_orbit_eV": 0.0, "states_at_fermi_level_with_spin_orbit_per_eV_per_atom": 0.2, "dimensions_of_bonding": 3, "is_polar": false, "nearest_neighbours_Å": {"Au–Al": 2.62, "Au–Zn": 2.64}, "neighbours": {"Au1": "2 Al at 2.68 Å, 9 Au at 2.78 to 3.35 Å and 1 Zn at 2.89 Å", "Au2": "3 Al (1 at 2.67 and 2 at 2.69 Å), 6 Au (2 at 2.82, 2 at 2.84 and 2 at 3.08 Å) and 1 Zn at 3.06 Å", "Au3": "3 Al (1 at 2.62 and 2 at 2.68 Å) and 6 Au (2 at 2.82, 2 at 2.86 and 2 at 2.96 Å)", "Au4": "1 Al at 2.63 Å, 2 Zn at 2.64 Å and 6 Au (2 at 2.78, 2 at 2.84 and 2 at 3.08 Å)", "Zn": "8 Au (4 at 2.64, 2 at 2.89 and 2 at 3.06 Å)", "Al": "9 Au at 2.62 to 2.69 Å"}, "shortest_distances_of_other_pairs_Å": {"Zn–Zn": 3.35, "Al–Al": 3.35}, "lowest_mixture_of_other_formulas": [{"formula": "Au8Al3", "space_group": "R-3c", "share_of_atoms": 0.545, "formation_energy_eV_per_atom": -0.274, "structure_is_from": "the Materials Project"}, {"formula": "Au3Zn", "space_group": "Cmce", "share_of_atoms": 0.364, "formation_energy_eV_per_atom": -0.149, "structure_is_from": "the Materials Project"}, {"formula": "Au7Al4", "space_group": "P2_1/m", "share_of_atoms": 0.091, "formation_energy_eV_per_atom": -0.349, "structure_is_from": "our own calculations"}], "energy_above_that_mixture_meV_per_atom": 42, "lower_form_from_a_second_start": {"space_group": "C2/m", "cell": {"a": 14.57, "b": 4.089, "c": 6.519, "beta": 107.82}, "sites": [["Au", "4i", 0.099, 0, 0.4616], ["Au", "4i", 0.1713, 0, 0.934], ["Au", "4i", 0.3317, 0, 0.7521], ["Au", "4i", 0.4666, 0, 0.2469], ["Zn", "2a", 0, 0, 0], ["Al", "4i", 0.2952, 0, 0.3296]]}}, "structure": {"cell": {"a": 17.395, "b": 3.352, "c": 6.935, "beta": 109.09}, "sites": [["Au", "4i", 0.0842, 0, 0.4343], ["Au", "4i", 0.1747, 0, 0.9905], ["Au", "4i", 0.3019, 0, 0.6684], ["Au", "4i", 0.4549, 0, 0.237], ["Zn", "2a", 0, 0, 0], ["Al", "4i", 0.3141, 0, 0.3018]], "relaxed_in": "r²SCAN", "before_relaxation": {"source": "a calculated one from the Alexandria database", "space_group": "C2/m", "cell": {"a": 17.133, "b": 3.7, "c": 6.57, "beta": 108.57}, "sites": [["Au", "4i", 0.0918, 0, 0.4351], ["Au", "4i", 0.1634, 0, 0.9821], ["Au", "4i", 0.298, 0, 0.672], ["Au", "4i", 0.4627, 0, 0.2569], ["Zn", "2a", 0, 0, 0], ["Al", "4i", 0.3121, 0, 0.2833]]}}, "notes_on_the_results": {"notes": ["Started from a learned potential's guess instead, DFT relaxes the crystal into another form, with space group C2/m and 16.81 Å³ per atom, which is 24 meV per atom lower.", "Neighbours in that form: Au1 has 3 Al (2 at 2.67 and 1 at 3.23 Å), 8 Au at 2.83 to 3.13 Å and 1 Zn at 2.91 Å. Au2 has 3 Al (1 at 2.66 and 2 at 2.81 Å), 1 Zn at 2.66 Å and 8 Au at 2.86 to 3.00 Å [cuboctahedron]. Au3 has 3 Al (1 at 2.64 and 2 at 2.70 Å), 7 Au at 2.83 to 3.22 Å and 2 Zn at 3.22 Å. Au4 has 1 Al at 2.71 Å, 2 Zn at 2.74 Å and 9 Au at 2.86 to 3.22 Å. Zn has 12 Au at 2.66 to 3.22 Å [distorted cuboctahedron]. Al has 10 Au (9 at 2.64 to 2.81 and 1 at 3.23 Å). The shortest Al–Al distance is 3.55 Å.", "The other values and the later notes are of the crystal, and not of that form.", "Another structure of this formula, one from Alexandria in space group P-1, lies 33 meV per atom below the crystal. That structure has a formation energy of −0.226 eV per atom and 17.1 Å³ per atom, and is listed with 11 atoms in its primitive cell. On its own mesh of k-points, that structure's gap is zero in r²SCAN.", "No lower state came from starting with parallel spins."]}, "run_times": {"relaxation_and_ground_state": ["The learned potential PET-MAD, first guess at the structure, which DFT may not use (11 atoms): 10 s on 4 vCPUs (Intel Xeon).", "r²SCAN single point, 4 runs (11 atoms): from 13 s (48 k-points, spin-polarised) to 18 s (200 k-points, light settings) on 4 vCPUs, summing to 59 s.", "r²SCAN single point, 6 runs (11 atoms): from 5 s (200 k-points, spin-polarised, light settings) to 12 s (512 k-points) on 16 vCPUs (AMD EPYC), summing to 51 s.", "r²SCAN relaxation, 5 runs (11 atoms): from 9 s (80 k-points, 4 steps) to 53 s (480 k-points, 10 steps) on 16 vCPUs, summing to 1.8 min.", "r²SCAN single point with band energies (11 atoms, 240 k-points, bands at 348 k-points): 12 s on 16 vCPUs (AMD EPYC).", "r²SCAN single point with density of states (11 atoms, 135 k-points, 1,080-point k-mesh for the density of states): 11 s on 16 vCPUs (AMD EPYC).", "r²SCAN+SOC single point with density of states (11 atoms, 135 k-points, 1,080-point k-mesh for the density of states): 1.9 min on 16 vCPUs (Intel Xeon).", "Together these used 83 vCPU-minutes."]}}